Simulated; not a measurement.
{"formula": "C18H34MnN4O14", "space_group": "P-1", "property": "effective masses", "method": {"name": "r²SCAN+rVV10 without spin–orbit coupling or phonons, as the bare bands' conductivity masses, averaged over each edge's carriers at 300 K", "program": "The DFT code and BoltzTraP2 26.3.1"}, "notes": ["A carrier's mass is the harmonic mean over directions.", "The distance to the next band is the least at one k-point, among the states within 0.1 eV of the edge.", "A density-of-states mass is that of one band with both spins which would hold as many carriers.", "The moments are held in their order, which a real crystal may have lost at 300 K. Another order, even of nearly the same energy, can halve or double a heavy mass.", "Values are capped at 50 mₑ. A heavier mass is only rough, and the interpolation's noise can make it far too light.", "Coordinates of k are in the reciprocal axes of the conventional cell.", "The remaining notes are on the crystal's structure and ground state.", "Without a U, the gap in r²SCAN+rVV10 of a compound with moments on an open d shell can be several times too narrow.", "r²SCAN+rVV10 can choose the wrong magnetic order, or give one to a crystal that really has none."], "caution": "Some of these results are doubtful; see the notes after them.", "structure": {"cell": {"a": 7.354, "b": 9.079, "c": 10.264, "alpha": 92.57, "beta": 93.94, "gamma": 112.63}, "sites": [["N", "2i", 0.1835, 0.9681, 0.3709], ["N", "2i", 0.2545, 0.1927, 0.5125], ["H", "2i", 0.0755, 0.6629, 0.9356], ["H", "2i", 0.1146, 0.7693, 0.2433], ["H", "2i", 0.1375, 0.5092, 0.1207], ["H", "2i", 0.1444, 0.0286, 0.2981], ["H", "2i", 0.1908, 0.6079, 0.4153], ["H", "2i", 0.1803, 0.5995, 0.6836], ["H", "2i", 0.233, 0.2541, 0.4352], ["H", "2i", 0.3288, 0.9112, 0.0537], ["H", "2i", 0.3203, 0.2548, 0.6004], ["H", "2i", 0.3269, 0.0163, 0.6917], ["H", "2i", 0.3508, 0.7796, 0.7689], ["H", "2i", 0.3665, 0.6593, 0.9922], ["H", "2i", 0.3968, 0.0922, 0.0199], ["H", "2i", 0.3933, 0.4112, 0.7974], ["H", "2i", 0.4295, 0.6733, 0.6517], ["H", "2i", 0.415, 0.5425, 0.2776], ["H", "2i", 0.4664, 0.731, 0.1314], ["Mn", "1a", 0, 0, 0], ["C", "2i", 0.0846, 0.3826, 0.089], ["C", "2i", 0.1208, 0.2905, 0.2013], ["C", "2i", 0.1649, 0.8154, 0.3439], ["C", "2i", 0.1737, 0.3589, 0.9639], ["C", "2i", 0.2053, 0.7296, 0.4392], ["C", "2i", 0.242, 0.0435, 0.4931], ["C", "2i", 0.2659, 0.802, 0.5686], ["C", "2i", 0.2836, 0.9572, 0.5939], ["C", "2i", 0.3089, 0.7097, 0.6746], ["O", "2i", 0.0489, 0.1392, 0.1867], ["O", "2i", 0.1318, 0.2185, 0.9153], ["O", "2i", 0.2183, 0.3699, 0.3042], ["O", "2i", 0.2813, 0.4812, 0.9113], ["O", "2i", 0.2935, 1.0049, 0.0589], ["O", "2i", 0.4177, 0.7612, 0.0487], ["O", "2i", 0.4691, 0.3655, 0.7442]], "relaxed_in": "r²SCAN+rVV10", "starting_structure": "a measured one from the Crystallography Open Database"}, "values": {"electron_mass_mₑ": 7.9, "electron_masses_by_direction_mₑ": {"at 7° from [1−10]": 3.9, "at 20° from [110]": 8.4, "normal to the ab plane": "over 50"}, "electron_density_of_states_mass_mₑ": 6.1, "effective_density_of_conduction_states_at_300_K_per_cm3": 3.8e+20, "conduction_bottom_at": "zone-boundary point k = (0, 0.5, 0)", "distance_to_the_next_conduction_band_of_its_spin_eV": 0.2, "distance_to_the_conduction_bottom_of_the_other_spin_eV": 0.0, "hole_mass_mₑ": "over 50", "hole_masses_by_direction_mₑ": {"at 7° from b": 27, "at 8° from the normal to the bc plane": "over 50", "normal to the ab plane": "over 50"}, "hole_density_of_states_mass_mₑ": 11, "effective_density_of_valence_states_at_300_K_per_cm3": 9.2e+20, "valence_top_at": "Γ", "distance_to_the_next_valence_band_of_its_spin_eV": 0.27, "distance_to_the_valence_top_of_the_other_spin_eV": 1.63}, "ground_state": {"method": "r²SCAN+rVV10", "program": "dft", "energy_above_hull_meV_per_atom": 94, "magnetic_order": "ferromagnetic", "kind_of_order_is_decided_in_this_method": false}, "notes_on_the_results": {"notes": ["Electrons, whose edge lies at the zone-boundary point k = (0, 0.5, 0): 3.87 mₑ at 7° from [1−10], 8.44 at 20° from [110] and 300 normal to the ab plane, with a harmonic mean of 7.89. Their density-of-states mass, that of one band with both spins which would hold as many carriers as all their valleys do, is 6.14 mₑ. At the edge's own wavevector, the next band of its spin lies 0.36 eV higher. Among the states within 0.1 eV of the edge, that vertical distance falls to about 0.20 eV. The other spin's edge lies at about the same level.", "Holes, whose edge lies at Γ: 27.0 mₑ at 7° from b, 180 at 8° from the normal to the bc plane and 3400 normal to the ab plane, with a harmonic mean of 70. Their density-of-states mass, that of one band with both spins which would hold as many carriers as all their valleys do, is 11.1 mₑ. At the edge's own wavevector, the next band of its spin lies 0.32 eV lower. Among the states within 0.1 eV of the edge, that vertical distance falls to about 0.27 eV. The other spin's edge lies about 1.63 eV lower.", "The gap of these bands, 1.76 eV, is well under HSE06's, 3.48, so their edges may be other states than the real ones, or have other shapes.", "The remaining notes are on the crystal's structure and ground state.", "Its volume ends 6% smaller than in the measured structure from which it began. The calculation leaves out thermal and zero-point expansion.", "The magnetic order is undecided, since the lowest states are too close to rank with confidence. The spins lie 7.4 Å or more apart and hardly couple, so they would be paramagnetic at all but the lowest temperatures."], "on_the_method": {"known_error": "We have no test on magnets or on crystals of molecules or on bands as narrow as its electrons' and holes', whose masses depend strongly on the functional, and whose real carriers often hop as small polarons."}}, "run_times": {"this_property": ["r²SCAN+rVV10 single point with band energies, 5 runs (71 atoms, 72 k-points, spin-polarised): from 46 s (bands at 1 k-point) to 2.6 min (bands at 285 k-points) on 16 vCPUs, summing to 8.9 min.", "BoltzTraP2, band interpolation and Boltzmann transport (71 atoms, 6 bands, 287 irreducible k-points): 2 s on 4 vCPUs (AMD EPYC).", "Together these used 2.4 vCPU-hours."]}}